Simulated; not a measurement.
{"formula": "VFe2Rh", "space_group": "P4/mmm", "property": "Bader charges", "method": {"name": "r²SCAN, with Bader's analysis of the density", "program": "our DFT code", "known_error": "In our tests on over 100 crystals, our DFT code's and VASP's mean charges of an element differed by 0.01 e in the median, and by about 0.3 e at most, in perchlorates, where our DFT code's match a calculation with all the electrons."}, "notes": ["A Bader charge is not an oxidation state: in a salt it's usually smaller, and in an alloy it also counts how the atoms share the space.", "Our own script averages the atoms' charges, and gives any maximum of the density on a bond between two like atoms of a non-metal or metalloid to those atoms.", "Electrons between the atoms, as in an electride, count as an atom's unless the density has a maximum there.", "The remaining notes are on the crystal's structure and ground state.", "r²SCAN puts the magnetic metals Cr, Fe and Co too low in energy beside many of their compounds, so one that has been made can seem unstable, most of all where that element is among its competing phases.", "r²SCAN can give a metal moments that are too large, or that the real one lacks, and can choose the wrong order."], "values": {"mean_charges_e": {"V": 1.01, "Fe": 0.05, "Rh": -1.1}, "mean_basin_volumes_Å3": {"V": 10.0, "Fe": 12.0, "Rh": 17.3}}, "structure": {"cell": {"a": 3.703, "c": 3.742}, "sites": [["V", "1a", 0, 0, 0], ["Fe", "2e", 0, 0.5, 0.5], ["Rh", "1c", 0.5, 0.5, 0]], "relaxed_in": "r²SCAN", "starting_structure": "a calculated one from the Alexandria database"}, "ground_state": {"method": "r²SCAN", "program": "our DFT code", "energy_above_hull_meV_per_atom": 60, "magnetic_order": "ferrimagnetic"}, "run_times": {"this_property": ["Our DFT code, r²SCAN single point with Bader charges (4 atoms, 3,888 k-points, spin-polarised): 77 s on 4 vCPUs (AMD EPYC)."]}}